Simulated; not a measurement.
{"material": "amorphous SiO₂/largely crystalline HfO₂ with an oxide layer of Ba, at 3.6×10¹⁴ cations/cm²", "family": "thinner and thicker dipole layers between amorphous silica and largely crystalline hafnia", "design": {"dopant": "Ba", "codopant": null, "share": 50, "cations": 4}, "added_cations_1e14_per_cm2": {"Ba": 3.63}, "method": "Learned potentials made this structure. NEP89 quenched the two films, and PET-MAD relaxed them, and then, with every mass set to 25 u, melted the middle of the stack at 5000 K, held it at 3200 K for 4.5 ps, cooled it to 1400 K in 9 ps and then to 100 K, and relaxed it. r²SCAN at 500 eV (PAW, Γ point, dipole correction) then relaxed it for up to 12 steps, towards 0.12 eV/Å. Atoms tagged 0 stayed where the potentials put them, and those tagged 2 moved as one body. The undoped stacks' and crystalline oxides' values were calculated beforehand in the DFT code, with the same PAW files. A threshold shift is the vacuum step of a blank, which is the same stack with a layer of HfO₂, less this stack's. The blank's layer has as many cations as this one. What HSE06 adds to the blank is taken from a blank with eight. No cell was tested for whether bonds still join the silica to the hafnia.", "check_against_measurements": "At this dose the method failed its check. With La, Al and Y, mean shifts from the blank were 0.165 V off, where predicting no shift gives 0.166, though the three came out in the measured order. From the stack with no layer, which wasn't the check's zero, they were 0.05 V off. The measured values were interpolated or scaled from other doses, and the other elements and quantities are unchecked at this one. No measured shift was compared for Ba.", "limits": "There is no silicon channel, gate metal or fixed charge, and the layer was put at the interface by hand. The potentials have no explicit long-range electrostatics. PET-MAD's energies favour large dipoles more than r²SCAN's do, so it probably exaggerates differences between layers. The slab's free faces can set its gap. The melt's height is fixed by an assumed volume for each oxide, which the added thickness mostly repeats.", "note": "This is one small glass. Its step scatters from glass to glass by 0.6 to 1.2 V, depending on the layer, so only the mean of many is a prediction. A state's shares are as the DFT code divides it among the atoms, and another division would give other shares.", "zero_of_the_shifts": "The blank only adds HfO₂ to HfO₂, which should shift nothing, yet its vacuum step lies 0.21 ± 0.05 V from that of the stack with no layer, for an unknown cause. So the zero of these shifts is unsure by about that much, and those from the blank were mostly more negative than the measured ones.", "threshold_shift_of_all_cells_V": {"mean": -0.871, "standard_error": 0.087, "cells": 127, "mean_from_the_stack_with_no_layer": -0.658}, "r2SCAN": {"vacuum_step_hafnia_less_silica_eV": -0.318, "slab_gap_eV": 4.079, "highest_filled_state_shares": {"O": 0.9, "Si": 0.0, "Hf": 0.04, "Ba": 0.06}, "lowest_empty_state_shares": {"O": 0.58, "Si": 0.14, "Hf": 0.17, "Ba": 0.12}, "threshold_shift_V": -0.641, "largest_force_left_eV_per_angstrom": 0.128, "dopants": {"Ba": {"effective_coordination_number": 5.34, "oxygen_bond_angstrom": 2.695, "share_of_its_oxygens_on_Si": 0.65, "share_of_its_oxygens_on_Hf": 0.45}}, "Si_O_Si_bridges": 44, "oxygens_on_one_Si": 8, "O_O_bonds": 0}, "structure_from_the_learned_potentials": {"cell_angstrom": [10.5, 10.5, 28.0], "elements": "O O O Si O O Si Si O O O O O O Si O O Si Si O O O Si O O Si Si Si Si O O O Si Si O O O O O O O O O Si O Si O O O O O O Si Si Si O Si O Si O Si O O Si O Si Si O O O O O O O Hf O O O Hf O O O Hf O O O O Hf Hf Hf O Hf Hf Hf O Hf Hf O Hf O Hf Hf O O O Hf Hf O O O O O Hf O O O Hf O O O Hf Hf O Hf O Hf Hf O O O O O O O O O Hf O O O O O O O O O Ba Ba Ba Ba O O", "tags": "00101011101100111000011000001111010101111000110011001100011111110000110021212221121112122211212111211121221221111212221222212111111222112222121211111111", "positions_angstrom": [[1.993, 1.491, 8.782], [4.124, 2.274, 7.385], [3.871, 0.528, 12.574], [9.264, 4.665, 5.861], [8.787, 8.7, 9.799], [5.684, 2.677, 5.354], [5.066, 10.299, 9.346], [3.574, 4.264, 11.029], [8.101, 0.6, 10.281], [8.797, 4.752, 7.415], [0.71, 6.798, 12.136], [1.105, 5.715, 9.527], [2.145, 7.383, 7.845], [10.11, 0.345, 8.537], [6.378, 5.33, 10.492], [4.203, 3.054, 11.922], [3.437, 3.665, 9.548], [0.971, 0.713, 7.774], [4.201, 2.12, 5.779], [4.209, 0.537, 5.417], [8.827, 8.846, 5.87], [2.159, 4.779, 11.634], [8.738, 10.164, 9.13], [0.707, 1.694, 6.492], [6.186, 9.282, 5.85], [2.077, 8.446, 6.612], [9.853, 7.606, 6.18], [4.667, 9.713, 6.238], [8.312, 2.922, 15.802], [5.676, 9.224, 10.24], [7.363, 4.51, 11.541], [6.606, 4.647, 9.027], [0.854, 7.152, 8.81], [8.739, 3.691, 11.228], [7.365, 2.613, 7.484], [4.819, 5.358, 10.957], [4.688, 10.034, 7.826], [2.662, 8.387, 12.309], [8.389, 7.909, 12.304], [9.454, 6.234, 10.476], [6.314, 1.349, 12.056], [10.065, 7.369, 7.806], [2.804, 2.816, 5.206], [7.881, 3.848, 8.402], [4.646, 1.187, 10.019], [7.865, 0.978, 11.84], [1.689, 9.894, 7.217], [1.978, 3.761, 7.483], [10.194, 4.272, 11.708], [6.907, 6.854, 10.481], [3.549, 8.567, 5.937], [7.71, 10.076, 7.874], [4.702, 1.517, 11.709], [0.563, 5.546, 11.072], [2.926, 2.761, 8.352], [8.186, 3.61, 5.187], [1.425, 3.113, 6.098], [8.361, 10.381, 12.931], [9.349, 9.052, 13.071], [0.16, 9.392, 12.155], [8.418, 7.423, 10.724], [8.777, 2.303, 12.08], [8.191, 3.776, 14.492], [1.258, 8.294, 11.605], [9.304, 6.249, 5.444], [7.235, 2.443, 5.862], [7.643, 9.903, 6.263], [7.726, 0.898, 5.571], [8.78, 3.343, 9.646], [1.061, 8.286, 9.98], [0.268, 4.088, 5.527], [0.856, 7.983, 5.629], [8.266, 4.842, 22.76], [9.325, 8.271, 19.203], [1.722, 3.089, 22.384], [9.366, 4.846, 19.187], [8.263, 1.343, 22.756], [0.25, 10.09, 20.999], [9.636, 8.34, 21.285], [4.138, 1.315, 19.123], [4.25, 3.092, 17.2], [0.248, 3.092, 20.997], [5.43, 8.342, 17.059], [9.745, 8.449, 14.487], [4.059, 6.5, 17.106], [2.973, 10.097, 20.801], [1.542, 8.382, 19.036], [1.722, 10.09, 22.386], [1.722, 6.589, 22.38], [6.973, 6.59, 22.388], [8.971, 3.839, 17.031], [2.66, 3.032, 18.616], [4.388, 8.342, 21.282], [2.781, 10.04, 18.647], [3.016, 8.342, 22.752], [7.884, 10.002, 18.674], [7.981, 6.491, 18.648], [6.908, 2.621, 16.678], [6.969, 3.089, 22.385], [9.328, 9.975, 17.315], [8.039, 3.116, 18.75], [0.254, 4.959, 17.167], [0.573, 1.341, 22.812], [5.576, 8.088, 15.176], [3.016, 4.839, 22.75], [9.636, 1.34, 21.285], [0.144, 1.141, 17.388], [5.825, 8.344, 22.813], [5.498, 3.089, 20.994], [4.096, 8.324, 19.056], [9.42, 1.492, 19.003], [1.64, 1.273, 18.874], [5.42, 1.248, 17.522], [2.975, 6.592, 20.796], [9.355, 6.672, 17.155], [5.501, 6.592, 20.998], [4.384, 1.339, 21.285], [0.575, 4.843, 22.81], [6.758, 4.676, 18.882], [8.224, 10.09, 20.801], [6.971, 10.09, 22.384], [9.634, 4.841, 21.285], [8.266, 8.34, 22.758], [5.251, 4.899, 17.55], [0.575, 8.338, 22.811], [2.738, 6.674, 18.68], [0.086, 8.366, 17.616], [6.858, 8.234, 18.686], [4.117, 10.129, 17.11], [1.327, 9.994, 17.049], [9.437, 1.729, 15.748], [8.223, 6.59, 20.802], [0.251, 6.59, 20.991], [5.824, 4.84, 22.809], [6.591, 10.142, 17.082], [1.379, 6.826, 17.07], [4.387, 4.84, 21.28], [5.822, 1.34, 22.811], [2.969, 3.086, 20.797], [3.015, 1.342, 22.76], [4.113, 4.899, 19.166], [8.22, 3.094, 20.8], [6.636, 6.329, 17.015], [5.502, 10.091, 20.992], [6.837, 1.369, 18.964], [0.522, 5.013, 15.22], [5.113, 8.872, 12.743], [0.496, 2.91, 13.85], [1.956, 7.028, 14.548], [8.072, 6.382, 14.751], [1.679, 4.852, 18.68], [1.158, 2.957, 17.076]]}, "structure_after_r2SCAN": {"cell_angstrom": [10.5, 10.5, 28.0], "elements": "O O O Si O O Si Si O O O O O O Si O O Si Si O O O Si O O Si Si Si Si O O O Si Si O O O O O O O O O Si O Si O O O O O O Si Si Si O Si O Si O Si O O Si O Si Si O O O O O O O Hf O O O Hf O O O Hf O O O O Hf Hf Hf O Hf Hf Hf O Hf Hf O Hf O Hf Hf O O O Hf Hf O O O O O Hf O O O Hf O O O Hf Hf O Hf O Hf Hf O O O O O O O O O Hf O O O O O O O O O Ba Ba Ba Ba O O", "tags": "00101011101100111000011000001111010101111000110011001100011111110000110021212221121112122211212111211121221221111212221222212111111222112222121211111111", "positions_angstrom": [[1.993, 1.491, 8.782], [4.124, 2.274, 7.385], [3.672, 0.788, 12.549], [9.264, 4.665, 5.861], [8.837, 8.704, 9.784], [5.684, 2.677, 5.354], [5.006, 10.262, 9.367], [3.656, 4.32, 10.978], [8.003, 0.551, 10.254], [8.797, 4.752, 7.415], [0.723, 6.75, 12.116], [1.13, 5.706, 9.512], [2.145, 7.383, 7.845], [10.11, 0.345, 8.537], [6.422, 5.36, 10.437], [4.404, 3.177, 11.866], [3.466, 3.649, 9.539], [0.971, 0.713, 7.774], [4.201, 2.12, 5.779], [4.209, 0.537, 5.417], [8.827, 8.846, 5.87], [2.248, 4.787, 11.621], [8.734, 10.165, 9.122], [0.707, 1.694, 6.492], [6.186, 9.282, 5.85], [2.077, 8.446, 6.612], [9.853, 7.606, 6.18], [4.667, 9.713, 6.238], [8.172, 2.522, 15.215], [5.508, 9.141, 10.268], [7.417, 4.528, 11.483], [6.603, 4.649, 8.99], [0.854, 7.152, 8.81], [8.772, 3.628, 11.21], [7.365, 2.613, 7.484], [4.863, 5.442, 10.885], [4.688, 10.034, 7.826], [2.702, 8.356, 12.245], [8.441, 7.833, 12.26], [9.484, 6.207, 10.437], [6.272, 1.243, 12.104], [10.065, 7.369, 7.806], [2.804, 2.816, 5.206], [7.881, 3.848, 8.402], [4.679, 1.189, 10.023], [7.836, 0.906, 11.83], [1.689, 9.894, 7.217], [1.978, 3.761, 7.483], [10.25, 4.189, 11.624], [6.966, 6.87, 10.392], [3.549, 8.567, 5.937], [7.71, 10.076, 7.874], [4.702, 1.594, 11.689], [0.551, 5.517, 11.041], [2.926, 2.761, 8.352], [8.186, 3.61, 5.187], [1.425, 3.113, 6.098], [8.309, 10.265, 12.876], [9.319, 8.96, 13.118], [0.177, 9.328, 12.273], [8.467, 7.413, 10.677], [8.8, 2.204, 11.994], [7.748, 3.51, 14.078], [1.259, 8.254, 11.632], [9.304, 6.249, 5.444], [7.235, 2.443, 5.862], [7.643, 9.903, 6.263], [7.726, 0.898, 5.571], [8.777, 3.308, 9.621], [1.029, 8.276, 10.001], [0.268, 4.088, 5.527], [0.856, 7.983, 5.629], [8.02, 4.426, 22.144], [9.111, 7.839, 18.49], [1.476, 2.673, 21.768], [9.111, 4.438, 18.597], [8.018, 0.927, 22.14], [0.005, 9.675, 20.383], [9.391, 7.924, 20.67], [3.897, 0.931, 18.497], [4.113, 2.681, 16.562], [0.003, 2.676, 20.381], [5.168, 7.904, 16.625], [9.598, 8.303, 14.538], [3.809, 6.048, 16.56], [2.728, 9.681, 20.185], [1.276, 8.011, 18.288], [1.477, 9.674, 21.771], [1.477, 6.173, 21.764], [6.728, 6.174, 21.772], [8.893, 3.361, 16.459], [2.48, 2.621, 17.999], [4.143, 7.926, 20.667], [2.498, 9.659, 18.016], [2.771, 7.926, 22.137], [7.648, 9.574, 18.09], [7.815, 6.072, 18.049], [6.857, 2.065, 16.152], [6.724, 2.674, 21.769], [9.088, 9.691, 16.76], [7.848, 2.691, 18.143], [0.128, 4.563, 16.454], [0.328, 0.925, 22.197], [5.118, 7.534, 14.701], [2.771, 4.424, 22.135], [9.391, 0.924, 20.669], [-0.072, 0.8, 16.8], [5.58, 7.928, 22.197], [5.253, 2.673, 20.379], [3.85, 7.91, 18.425], [9.206, 1.123, 18.435], [1.395, 0.891, 18.3], [5.233, 0.824, 16.933], [2.73, 6.176, 20.181], [9.15, 6.185, 16.485], [5.255, 6.176, 20.382], [4.138, 0.924, 20.669], [0.33, 4.427, 22.194], [6.548, 4.241, 18.273], [7.979, 9.675, 20.186], [6.726, 9.674, 21.769], [9.389, 4.425, 20.67], [8.021, 7.924, 22.142], [5.042, 4.478, 16.997], [0.33, 7.922, 22.195], [2.431, 6.293, 18.068], [-0.198, 8.007, 16.75], [6.614, 7.816, 18.166], [3.89, 9.728, 16.52], [1.098, 9.698, 16.382], [9.361, 1.404, 15.015], [7.978, 6.174, 20.186], [0.005, 6.174, 20.375], [5.579, 4.424, 22.194], [6.356, 9.663, 16.461], [1.179, 6.447, 16.372], [4.142, 4.424, 20.665], [5.577, 0.924, 22.195], [2.724, 2.67, 20.182], [2.77, 0.926, 22.145], [3.873, 4.428, 18.57], [7.975, 2.678, 20.185], [6.401, 5.967, 16.478], [5.257, 9.676, 20.376], [6.588, 0.904, 18.403], [0.607, 4.487, 14.589], [5.04, 9.101, 12.83], [0.974, 2.319, 13.468], [2.516, 6.348, 14.114], [7.755, 6.013, 14.239], [1.455, 4.45, 18.03], [1.088, 2.519, 16.414]]}, "run_times": ["melt and quench of 2 cells with the learned potential PET-MAD, 64 runs (152 atoms): 2,449 to 5,325 s each on 4 vCPUs (AMD EPYC, Intel Xeon).", "r²SCAN relaxation, 127 runs (152 atoms): 85 to 1,193 s each on 16 vCPUs (AMD EPYC, Intel Xeon).", "HSE06 single point, 4 runs (152 atoms): 328 to 542 s each on 16 vCPUs (AMD EPYC)."]}